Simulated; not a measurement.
{"formula": "Ti5GaSb2", "space_group": "I4/mcm", "property": "electric field gradients and quadrupole couplings", "method": {"name": "r²SCAN", "program": "dft", "known_error": "In our tests on 74 crystals, 83 quadrupole couplings of various elements lay typically 10% from the measured ones, and within 25% four times in five, though small ones can be far off."}, "notes": ["The gradients are for atoms at rest. Vzz is the tensor's principal value of largest size. A coupling is the size of eQVzz/h, for the isotope's tabulated quadrupole moment Q (Stone, IAEA, INDC(NDS)-0833, 2021). A site's number counts its element's sites in the structure's order.", "Spin–orbit coupling is left out, which can move the gradients at and beside Sb. In our tests it moved some heavy elements' by next to nothing, and Bi's in Bi₂Se₃ by over half."], "caution": "Some of these results are doubtful; see the notes after them.", "structure": {"cell": {"a": 10.426, "c": 5.185}, "sites": [["Ti", "4b", 0, 0.5, 0.25], ["Ti", "16k", 0.0746, 0.2165, 0], ["Ga", "4a", 0, 0, 0.25], ["Sb", "8h", 0.1638, 0.6638, 0]], "relaxed_in": "r²SCAN", "starting_structure": "a calculated one from the Materials Cloud three-dimensional crystals database, as copied in the data set Massive Atomic Diversity"}, "values": {"sites": {"Ti1": {"Vzz_1e21_V_per_m2": -1.78, "asymmetry": 0.0, "isotope": "49Ti", "quadrupole_coupling_size_MHz": 10.7, "highest_NQR_line_MHz": 2.28}, "Ti2": {"Vzz_1e21_V_per_m2": -1.5, "asymmetry": 0.93, "isotope": "49Ti", "quadrupole_coupling_size_MHz": 8.98, "highest_NQR_line_MHz": 1.74}, "Ga": {"Vzz_1e21_V_per_m2": 4.49, "asymmetry": 0.0, "isotope": "69Ga", "quadrupole_coupling_size_MHz": 18.6, "highest_NQR_line_MHz": 9.28}, "Sb": {"Vzz_1e21_V_per_m2": 12.8, "asymmetry": 0.72, "Vzz_axis": "along c", "isotope": "121Sb", "quadrupole_coupling_size_MHz": 168, "highest_NQR_line_MHz": 46.5}}}, "ground_state": {"method": "r²SCAN", "program": "dft", "energy_above_hull_meV_per_atom": 0, "magnetic_order": "none"}, "notes_on_the_results": {"notes": ["By Löwdin's projections, Sb's p orbital along the axis of Vzz holds 1.25 electrons, and the two across it 1.30 each on average. These counts move charge from anions to cations, so they compare only between sites with like neighbours, and to about 0.03 electron. In our tests an imbalance of under 0.2 electron followed the gradient poorly.", "At Ti1, Ti2 and Ga, a coarser mesh of k-points may change the gradient by up to a quarter, or by 0.04 × 10²¹ V/m² where it is small.", "Where the asymmetry is near 1, Vzz's sign and axis say little."]}, "run_times": {"this_property": ["r²SCAN single point with electric field gradients (16 atoms, 648 k-points): 16 s on 16 vCPUs (AMD EPYC).", "r²SCAN single point with electric field gradients (16 atoms, 320 k-points): 24 s on 4 vCPUs (AMD EPYC).", "r²SCAN single point (16 atoms, 320 k-points): 43 s on 4 vCPUs (AMD EPYC).", "Together these used 8.7 vCPU-minutes."]}}